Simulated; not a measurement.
{"formula": "TiNiSb", "space_group": "F-43m", "property": "the band gap as a Kohn–Sham gap plus an explicit derivative discontinuity", "method": {"name": "the GLLB-SC potential, starting from the crystal as relaxed in r²SCAN", "program": "GPAW 26.7.0", "run_in": "GLLB-SC", "in_general": "Kuisma and colleagues' potential (2010) models exact exchange, and jumps when an electron is added. It runs self-consistently on the ground state's structure, in any antiferromagnetic order, without spin–orbit coupling. Against measured gaps (Tran and Blaha's list, 2017), at measured cells, ours err by 0.35 eV without bias for 29 common s–p semiconductors. They average 0.8 eV too high for 19 wide-gap insulators, and 0.9 too low for four copper(I) compounds. GPAW gives the levels and the discontinuity, and our own scripts find the band edges. Any check in JDFTx uses pseudopotentials from an atomic solver of our own, since it can't read GPAW's files.", "caveats": ["GLLB-SC is erratic for antiferromagnets. In our tests Fe₂O₃'s gap lay 2.8 eV over the measured one, and those of MnO, Cr₂O₃, CoO and NiO 0.3 to 1.3 under."]}, "notes": ["GLLB-SC is erratic for antiferromagnets. In our tests Fe₂O₃'s gap lay 2.8 eV over the measured one, and those of MnO, Cr₂O₃, CoO and NiO 0.3 to 1.3 under. Where a second program found a gap too, that differed from GPAW's by up to 0.9 eV."], "caution": "Some of these results are doubtful; see the notes after them.", "values": {"band_gap_in_GLLB-SC_in_eV": 0, "excess_of_the_least_direct_gap_over_the_band_gap_in_GLLB-SC_in_eV": null}, "structure": {"cell": {"a": 5.917}, "sites": [["Ti", "4a", 0, 0, 0], ["Ni", "4c", 0.25, 0.25, 0.25], ["Sb", "4b", 0.5, 0.5, 0.5]], "relaxed_in": "r²SCAN", "starting_structure": "a measured one from the Crystallography Open Database"}, "notes_on_the_results": {"notes": ["Band gap in GLLB-SC, by GPAW, on the structure and in the magnetic order that r²SCAN gave: none, so it is a metal. It keeps the ground state's symmetry and order of moments, so a gapped state with the orbitals or the charges ordered otherwise would be missed. It began from free atoms with the ground state's moments, so a shell that has a choice of orbitals may have filled others than the ground state's.", "With no gap between the Kohn–Sham levels, there is no derivative discontinuity to add.", "Band gap in r²SCAN itself, by our DFT code in the ground state: none, as the valence and conduction bands overlap, by at least 0.55 eV.", "Moments within atomic spheres in GLLB-SC: Ti 1.18 μB (r²SCAN has 0.46), Ni 0.20 μB (r²SCAN has 0.01)."], "on_the_method": {"caveats": ["Band gap in GLLB-SC, by GPAW, on the structure and in the magnetic order that r²SCAN gave: none, so it is a metal. It keeps the ground state's symmetry and order of moments, so a gapped state with the orbitals or the charges ordered otherwise would be missed. It began from free atoms with the ground state's moments, so a shell that has a choice of orbitals may have filled others than the ground state's."]}}, "run_times": {"this_calculation": ["GPAW, GLLB-SC ground state and band-edge search (6 atoms, 256 k-points, spin-polarised): 19 min on 16 vCPUs (AMD EPYC)."]}}